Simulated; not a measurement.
{"formula": "C15H17NO3", "space_group": "P2_1", "property": "band gap", "method": {"name": "HSE06, without phonons or spin–orbit coupling, but for the values that name the coupling", "program": "dft", "known_error": "In our tests on crystals of molecules or rare-gas atoms, HSE06's gap was 2 to 4.6 eV narrower than our G₀W₀'s and 3.8 narrower than one measured band gap, though 0.3 above one edge of absorption."}, "notes": ["Coordinates of k are in the reciprocal axes of the conventional cell."], "structure": {"cell": {"a": 9.989, "b": 5.912, "c": 11.244, "beta": 104.5}, "sites": [["C", "2a", 0.0195, 0, 0.2522], ["C", "2a", 0.0395, 0.2115, 0.3078], ["C", "2a", 0.0592, 0.8005, 0.6374], ["C", "2a", 0.0995, 0.377, 0.7489], ["C", "2a", 0.179, 0.6788, 0.639], ["C", "2a", 0.1892, 0.8138, 0.0058], ["C", "2a", 0.1984, 0.4661, 0.6945], ["C", "2a", 0.2885, 0.4434, 0.0859], ["C", "2a", 0.2947, 0.6942, 0.1085], ["C", "2a", 0.2854, 0.7735, 0.5784], ["C", "2a", 0.2941, 0.6401, 0.4637], ["C", "2a", 0.3775, 0.3364, 0.0145], ["C", "2a", 0.4021, 0.2797, 0.1498], ["C", "2a", 0.4685, 0.8572, 0.7667], ["C", "2a", 0.4859, 0.1607, 0.4142], ["H", "2a", 0.0444, 0.966, 0.5941], ["H", "2a", 0.0963, 0.9333, 0.2084], ["H", "2a", 0.0858, 0.7434, -0.0034], ["H", "2a", 0.1325, 0.3051, 0.3074], ["H", "2a", 0.1164, 0.2121, 0.7924], ["H", "2a", 0.1836, 0.9947, 0.0235], ["H", "2a", 0.1858, 0.3712, 0.0746], ["H", "2a", 0.215, 0.7927, 0.9176], ["H", "2a", 0.2529, 0.4695, 0.4644], ["H", "2a", 0.245, 0.7285, 0.3794], ["H", "2a", 0.2742, 0.7312, 0.1978], ["H", "2a", 0.2659, 0.9526, 0.557], ["H", "2a", 0.2914, 0.3689, 0.6971], ["H", "2a", 0.3393, 0.2023, 0.9497], ["H", "2a", 0.3649, 0.1192, 0.1741], ["H", "2a", 0.3993, 0.7552, 0.1135], ["H", "2a", 0.4552, 0.4453, 0.9921], ["O", "2a", 0.3626, 0.1299, 0.3821], ["O", "2a", 0.3916, 0.0007, 0.7907], ["O", "2a", 0.4398, 0.6188, 0.4703], ["N", "2a", 0.4269, 0.7437, 0.6538]], "relaxed_in": "r²SCAN+rVV10", "starting_structure": "a measured one from the Crystallography Open Database"}, "values": {"band_gap_eV": 5.31, "gap_type": "direct", "valence_top_at": "Γ", "conduction_bottom_at": "Γ", "least_direct_gap_eV": 5.31, "band_gap_with_spin_orbit_eV": 5.31}, "ground_state": {"method": "r²SCAN+rVV10", "program": "dft", "energy_above_hull_meV_per_atom": 178, "band_gap_eV": 4.44, "magnetic_order": "none"}, "notes_on_the_results": {"notes": ["The valence bands are as high at a point near k = (0.5, 0.3, 0), to within 0.01 eV.", "Spin–orbit coupling doesn't change the gap in r²SCAN on this structure, and so is taken not to change HSE06's.", "The remaining notes are on the crystal's structure and ground state.", "Its volume ends 5% smaller than in the measured structure from which it began. The calculation leaves out thermal and zero-point expansion."]}, "run_times": {"this_property": ["HSE06 single point with band energies (72 atoms, 12 k-points, bands at 7 k-points): 99 s on 16 vCPUs (Intel Xeon).", "r²SCAN single point, 2 runs (72 atoms): 15 s (18 k-points) and 42 s (72 k-points) on 16 vCPUs (Intel Xeon).", "r²SCAN single point with band energies, 2 runs (72 atoms, 18 k-points): 18 s (bands at 47 k-points) and 39 s (bands at 26 k-points) on 16 vCPUs.", "r²SCAN+SOC single point with band energies (72 atoms, 18 k-points, with a search for the band edges over many further k-points): 2.1 min on 16 vCPUs (AMD EPYC).", "Together these used 90 vCPU-minutes.", "Of these, the runs added for a study of the band edges with spin–orbit coupling (methods run: r²SCAN, r²SCAN+SOC) used 63 vCPU-minutes.", "A calculation may also rest on runs that weren't added for it."]}}